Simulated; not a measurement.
{"title": "Selective deposition: the packing of a layer of SiMe₃(NMe₂) [(dimethylamino)trimethylsilane] on hydroxylated wurtzite ZnO(0001), with 5.6 bridging OH per nm²", "series": [{"series": "Selective deposition: a layer of SiMe₃(NMe₂) [(dimethylamino)trimethylsilane] on each surface", "what_changes": "the surface"}, {"series": "Selective deposition: a layer of each inhibitor on hydroxylated wurtzite ZnO(0001), with 5.6 bridging OH per nm²", "what_changes": "the inhibitor"}], "layer": "a layer of SiC₃H₉ from SiMe₃(NMe₂), held by Si–O bonds, in place of some of the face's H", "equation": "SiMe₃(NMe₂) + H* → SiC₃H₉* + C₂H₇N", "notation": "A star marks what is bound to the surface.", "method": {"slab": "The slab was cut from the bulk crystal, with 4 bilayers, of which the lowest 2 are held. It has one OH for every two top Zn, at places that were sought with the learned potential PET-MAD and ranked in r²SCAN+rVV10. Its back has H on half of the O, which fills its bands. Its pattern was then repeated in a wider cell. For this record DFT relaxed all but the 72 held atoms of the slab's 152 (Zn₆₄H₁₆O₇₂), in a periodic cell of 12.90 by 12.90 Å at 120° (1.44 nm²) that is 27.5 Å high.", "dft": "Plane-wave PAW DFT, with a cutoff of 540 eV (around which the plane waves fade out), the Γ point alone, Gaussian smearing of 0.01 eV and a dipole correction. Each gas is one molecule in a box, at the same cutoff. Structures were converged on r²SCAN+rVV10's own forces, nearly always to 0.04 eV/Å, and to 0.1 unless a doubt says otherwise, by our optimiser, in which a learned potential only chooses the next point. Each energy is then a single point with a search for lower electronic states, magnetic ones included. The values in HSE06-D3(BJ), optB88-vdW, rev-vdW-DF2 and ωB97M-V are such single points on r²SCAN+rVV10's structures, and not those methods' own minima or saddles.", "form": "Its form is the product of a first reaction on the clean face: exchange of its NMe₂ with the face's O–H.", "search": "Molecules were added one at a time, from 405 starts in all, which the potential PET-MAD (PET-MAD-S 1.6, learned from r²SCAN without spin), with D3(BJ) added, relaxed and ranked. In that search each took the lowest site that was left, and the earlier ones kept theirs, though DFT may have preferred other sites at each coverage. The best were also annealed from 450 K with a second learned potential. At each listed coverage DFT took a few steps from the best few of each search, and relaxed the lowest. A lower packing may exist."}, "known_errors": ["This method's transition states missed our check against measurements: r²SCAN+rVV10 put 18 of 19, mostly of small molecules on silicon and metals, lower against the gas than experiments do, and was off by 0.38 eV on average (76% of their mean size, or 3.7 decades in a rate at 250 °C), and rev-vdW-DF2 by 0.30 eV (59%). A second check judged r²SCAN+rVV10's mean errors by pass marks that we fixed beforehand. Its measurements are mostly of small molecules, and its desorptions mostly of weakly bound ones, near 200 K. The 55 free-energy barriers to desorption from metals were 22% off, mostly too high, which passes, but is no better than guessing one value for all (rev-vdW-DF2 was 30% off, mostly too low, and misses). Without Au and Ag r²SCAN+rVV10's error is 32%, which would miss. The 31 on bare oxides and graphite were 18% off, which passes (rev-vdW-DF2 was 29% off, and misses). The 20 prefactors of desorption were 1.5 decades off, mostly too high, which only just passes, but is no better than guessing one value for all. The 16 free-energy barriers to a first reaction on metals were 26% off, mostly too low, which misses (rev-vdW-DF2 was 26% off, mostly too low, and misses). The 14 free-energy barriers to a layer's decomposition on metals were 51% off, mostly too high, which misses, and is no better than guessing one value for all (rev-vdW-DF2 was 50% off, and misses). The worst was four times too high, in a perfect layer that left its fragments no free site, and 3 more layers gave no value. The 10 chances that a precursor reacts at a collision were 4.2 decades off, too high in 8, which misses, and is no better than guessing one value for all (rev-vdW-DF2 was 4.0 decades off, too high in 8, and misses). About half of those references are our estimates from the dose that saturates a face, whereas the calculation is for its best site. The 12 chances that H₂ or CH₄ reacts at a collision with a metal were 1.6 decades off, too high in 12, which passes (rev-vdW-DF2 was 1.0 decades off, too high in 10, and passes). The 43 full layers' densities were 27% off, which misses. On metals the outcome was right for 42 of 43 molecules that react on heating, and 18 of 27 that leave whole, which misses. Another 5 of its slowest cases hadn't ended. No rate was checked for a precursor of Mo, Ru or Hf, on a native oxide, or for any precursor on a layer.", "Of 30 random early layers that were searched again, twice as hard and from another seed, 28 (nine on conductors) were compared in r²SCAN+rVV10, as the other two had since been given another form. The full layer's count changed in 10 (36%), by one molecule in seven and by two in three, so its density is rough. At the same coverage the mean energy of adding moved by 0.05 eV on average (4% of its mean size), either way. The first molecule's moved by over 0.1 eV in five, and by 0.69 eV (32%) at most.", "The slab is undoped, so the field of the crystal's spontaneous polarisation isn't screened by carriers.", "Every molecule takes one form, that of the first on the clean face, and counts only if it lies about as close to the face as that. Later reactions, such as further bonds to the face or cross-links, are left out, as are the barriers to adding each molecule. The cell holds a whole number of molecules, so the density comes in steps of 0.69 per nm². A real layer has disorder and gaps that so small a cell can't show.", "Energies are electronic ones, extrapolated to no smearing, with no zero-point, thermal or entropy terms and no spin–orbit coupling. They hold for this slab and coverage, and the slab's size wasn't varied for this case.", "These are calculated steps on ideal slabs, and no forecast of whether or where a film grows, even where the methods agree. A rule that we built on such steps called 22 of 50 published cases of selective deposition rightly (44%), where always saying “no selectivity” gets 25."], "coverages": {"about": "An energy of adding is the equation's, for each molecule that was added since the row before, and is negative where that is favourable. Heights are those of each molecule's top atom above the clean face's four highest heavy atoms. The hidden share and the widest opening (a circle's diameter) are of the molecules' van der Waals spheres, seen from straight above. The spacing is the mean distance to the nearest molecule's foot. Charges are Bader's, for each molecule's largest fragment. All but the energies are r²SCAN+rVV10's.", "in_order": [{"molecules": 0, "per_nm2": 0.0, "protons_on_the_face": {"O–H": 8}, "dipole_e_Å": 0.48, "levels_from_the_vacuum_eV": {"highest_filled": -4.22, "lowest_empty": -2.65}}, {"molecules": 1, "per_nm2": 0.7, "energy_of_adding_eV": {"r²SCAN+rVV10": -1.04, "rev-vdW-DF2": -0.89, "optB88-vdW": -1.02, "HSE06-D3(BJ)": -1.12, "ωB97M-V": -1.05}, "bonds_to_the_face": {"Si–O": {"for_each_molecule": 1.0, "mean_Å": 1.63}}, "heights_Å": [3.6], "spacing_Å": 12.9, "hidden_share": 0.22, "widest_opening_Å": 7.7, "charge_e": 0.79, "protons_on_the_face": {"O–H": 7}, "dipole_e_Å": 0.26, "levels_from_the_vacuum_eV": {"highest_filled": -4.5, "lowest_empty": -2.92}}, {"molecules": 2, "per_nm2": 1.4, "bonds_to_the_face": {"Si–O": {"for_each_molecule": 1.0, "mean_Å": 1.63}}, "heights_Å": [3.6, 3.7], "spacing_Å": 5.7, "hidden_share": 0.44, "widest_opening_Å": 6.6, "charge_e": 0.8, "protons_on_the_face": {"O–H": 6}, "dipole_e_Å": 0.07, "levels_from_the_vacuum_eV": {"highest_filled": -4.75, "lowest_empty": -3.14}}, {"molecules": 3, "per_nm2": 2.1, "bonds_to_the_face": {"Si–O": {"for_each_molecule": 1.0, "mean_Å": 1.63}}, "heights_Å": [3.6, 3.6, 3.6], "spacing_Å": 6.4, "hidden_share": 0.67, "widest_opening_Å": 5.7, "charge_e": 0.8, "protons_on_the_face": {"O–H": 5}, "dipole_e_Å": -0.03, "levels_from_the_vacuum_eV": {"highest_filled": -4.86, "lowest_empty": -3.24}}, {"molecules": 4, "per_nm2": 2.8, "is": "the full layer", "bonds_to_the_face": {"Si–O": {"for_each_molecule": 1.0, "mean_Å": 1.63}}, "heights_Å": [3.6, 3.6, 3.6, 3.6], "spacing_Å": 6.4, "hidden_share": 0.9, "widest_opening_Å": 0.9, "charge_e": 0.8, "protons_on_the_face": {"O–H": 4}, "dipole_e_Å": -0.12, "levels_from_the_vacuum_eV": {"highest_filled": -4.99, "lowest_empty": -3.34}}, {"molecules": 5, "per_nm2": 3.5, "is": "one more than the full layer", "bonds_to_the_face": {"Si–O": {"for_each_molecule": 1.0, "mean_Å": 1.63}}, "heights_Å": [3.7, 3.8, 3.8, 3.8, 4.0], "spacing_Å": 4.5, "hidden_share": 0.95, "widest_opening_Å": 0.9, "charge_e": 0.81, "protons_on_the_face": {"O–H": 3}, "dipole_e_Å": -0.43, "levels_from_the_vacuum_eV": {"highest_filled": -5.39, "lowest_empty": -3.71}}]}, "full_layer": {"criterion": "By our own criterion the layer is full once further molecules would each gain over 0.5 eV less than the first, on average. That is the least limit that we use.", "molecules": 4, "per_nm2": 2.8, "count_by_each_method_among_the_listed_coverages": {"r²SCAN+rVV10": 4, "rev-vdW-DF2": 4, "optB88-vdW": 4, "HSE06-D3(BJ)": 4, "ωB97M-V": 4}}, "values": [{"quantity": "the energy of adding the first molecule", "eV": {"r²SCAN+rVV10": -1.04, "rev-vdW-DF2": -0.89, "optB88-vdW": -1.02, "HSE06-D3(BJ)": -1.12, "ωB97M-V": -1.05}, "agreement": "The slab's 5 methods with dispersion agree on the sign, and span 0.23 eV, or 22% of r²SCAN+rVV10's value."}, {"quantity": "the mean energy of adding a molecule, up to the full layer", "eV": {"r²SCAN+rVV10": -1.13, "rev-vdW-DF2": -0.98, "optB88-vdW": -1.16, "HSE06-D3(BJ)": -1.22, "ωB97M-V": -1.16}, "agreement": "The slab's 5 methods with dispersion agree on the sign, and span 0.24 eV, or 21% of r²SCAN+rVV10's value."}], "structure": {"about": "The full layer as r²SCAN+rVV10 relaxed it, in Å, without the hydrogens on carbon. The vacuum lies along +z.", "cell_in_the_plane": [[12.9, 0.0], [-6.45, 11.17]], "molecules": ["Si 0.99 7.72 18.33; C 2.59 7.62 19.31; C -0.10 8.96 19.21; C 0.05 6.08 18.36", "Si 7.44 7.72 18.33; C 9.04 7.62 19.31; C 6.34 8.97 19.21; C 6.50 6.09 18.36", "Si 4.22 2.13 18.33; C 5.81 2.03 19.31; C 3.12 3.37 19.21; C 3.28 0.50 18.36", "Si 10.66 2.14 18.33; C 9.73 0.50 18.36; C 12.26 2.03 19.31; C 9.57 3.38 19.21"], "atoms_of_the_face_that_they_are_bonded_to": "O 1.29 8.14 16.78; O 7.73 8.15 16.78; O 4.51 2.55 16.78; O 10.96 2.56 16.78"}, "notes_on_the_results": {"doubts": ["The direct exchange is slow. This form is taken to come instead from the faster scission of the Si–N bond, whose amide then takes a proton of the face's and leaves as the amine, by steps whose barriers weren't calculated."]}, "run_times": ["search for a layer's packing with the learned potential PET-MAD and D3(BJ), 6 runs (165 to 230 atoms): 248 to 707 s each on 32 vCPUs (AMD EPYC).", "r²SCAN+rVV10 relaxation, with the learned potential PET-MAD choosing the steps, 3 runs (152 to 188 atoms): 23 to 435 s each on 16 vCPUs (AMD EPYC, Intel Xeon).", "r²SCAN+rVV10 single point, with a search for lower electronic states, 8 runs (152 to 212 atoms): 117 to 283 s each on 16 vCPUs (AMD EPYC, Intel Xeon).", "anneals by molecular dynamics, and relaxations with a learned potential, and not DFT, 5 runs (164 to 212 atoms): 59 to 155 s each on one shared H100.", "r²SCAN+rVV10 start of a relaxation, with the learned potential PET-MAD choosing the steps, 24 runs (164 to 212 atoms): 43 to 537 s each on 16 vCPUs (AMD EPYC, Intel Xeon).", "r²SCAN+rVV10 relaxation of a molecule in the DFT code, with the learned potential PET-MAD choosing the steps, 2 runs (10 to 22 atoms): 40 to 44 s each on 8 vCPUs (AMD EPYC, Intel Xeon).", "r²SCAN+rVV10 single point of a molecule in the DFT code, with a search for lower electronic states, 2 runs (10 to 22 atoms): 24 to 49 s each on 8 vCPUs (AMD EPYC).", "search for a layer's weakest molecule with the learned potential PET-MAD and D3(BJ) (204 atoms): 38 s on 16 vCPUs (Intel Xeon).", "rev-vdW-DF2 single point, with a search for lower electronic states, 6 runs (152 to 212 atoms): 72 to 180 s each on 16 vCPUs (AMD EPYC, Intel Xeon).", "optB88-vdW single point, with a search for lower electronic states, 6 runs (152 to 212 atoms): 98 to 399 s each on 16 vCPUs (Intel Xeon).", "HSE06-D3(BJ) single point, with a search for lower electronic states, 6 runs (152 to 212 atoms): 343 to 1,368 s each on 16 vCPUs (AMD EPYC, Intel Xeon).", "ωB97M-V single point, with a search for lower electronic states, 6 runs (152 to 212 atoms): 1,049 to 2,019 s each on 16 vCPUs (AMD EPYC, Intel Xeon).", "rev-vdW-DF2 single point of a molecule in the DFT code, with a search for lower electronic states, 2 runs (10 to 22 atoms): 26 to 88 s each on 8 vCPUs (AMD EPYC, Intel Xeon).", "optB88-vdW single point of a molecule in the DFT code, with a search for lower electronic states, 2 runs (10 to 22 atoms): 25 to 88 s each on 8 vCPUs (AMD EPYC, Intel Xeon).", "HSE06-D3(BJ) single point of a molecule in the DFT code, with a search for lower electronic states (22 atoms): 11 s on one H200.", "ωB97M-V single point of a molecule in the DFT code, with a search for lower electronic states (22 atoms): 22 s on one H200.", "HSE06-D3(BJ) single point of a molecule in the DFT code, with a search for lower electronic states (10 atoms): 116 s on 8 vCPUs (Intel Xeon).", "ωB97M-V single point of a molecule in the DFT code, with a search for lower electronic states (10 atoms): 225 s on 8 vCPUs (Intel Xeon)."]}